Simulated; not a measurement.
{"formula": "HfRhCu2", "space_group": "I4/mmm", "property": "surface energy and work function", "of": {"face": "(1 0 1)", "termination": "half a plane of Hf, with Cu at 0.85 Å beneath it as cut"}, "method": {"name": "r²SCAN on a slab", "program": "dft", "known_error": "In our r²SCAN tests, work functions were 0.2 eV too low on average and up to 0.7 (37 faces of 16 crystals), and five elements' mean surface energies within 21% of measurement; compounds' are untested."}, "notes": ["The surface stress is rough: in our test on one face of a metal, it went from 0.8 to 1.9 N/m with the mesh and the thickness.", "The cut leaves half of one plane on each side, and a face that ends in a whole plane can have very different values.", "The cut breaks 23.8 Hf–Cu (2.77 Å), 11.9 Cu–Cu (2.63 Å), 11.9 Hf–Rh (2.63 Å) and 11.9 Rh–Cu (2.77 Å) bonds per nm², for the two new faces together.", "The slab is bare and stoichiometric. A learned potential (PET-OMat) chose its cut and starting positions, from which r²SCAN relaxed it. A reconstruction may have been missed, and no other thickness was tried.", "The values leave out spin–orbit coupling."], "values": {"surface_energy_J_per_m2": 2.33, "work_function_eV": 3.32, "tensile_surface_stress_averaged_over_directions_N_per_m": 1.8, "outer_atoms_move_out_from_slab_middle_A": {"Hf": -0.31}}, "structure": {"cell": {"a": 3.721, "c": 8.217}, "sites": [["Hf", "2a", 0, 0, 0], ["Rh", "2b", 0, 0, 0.5], ["Cu", "4d", 0, 0.5, 0.25]], "relaxed_in": "r²SCAN", "starting_structure": "a calculated one from the Alexandria database", "slab": {"atoms": 40, "thickness_A": 16.9, "surface_cell": {"a": 4.88, "b": 7.18, "gamma": 106.5}}}, "ground_state": {"method": "r²SCAN", "program": "dft", "energy_above_hull_meV_per_atom": 0, "magnetic_order": "none"}, "notes_on_the_results": {"notes": ["Another cut of this face gives 2.41 J/m², as the mean of its two sides."]}, "run_times": {"this_property": ["The learned potential PET-OMat, first guess at the structure, which DFT may not use (4 atoms): 8 s on 4 vCPUs (AMD EPYC).", "The learned potential PET-OMat, screening and relaxations of candidate slabs, 3 runs (at most 112 atoms): from 22 s (1 face) to 65 s (13 faces) on 16 vCPUs (Intel Xeon), summing to 1.9 min.", "r²SCAN relaxation in a fixed cell, 4 runs (cell with vacuum): from 18 s (16 atoms, 100 k-points, 5 steps) to 96 s (40 atoms, 48 k-points, 4 steps) on 16 vCPUs (AMD EPYC), summing to 3.0 min.", "r²SCAN single point, 4 runs: from 34 s (8 atoms, 1,920 k-points) to 88 s (40 atoms, 96 k-points, cell with vacuum) on 16 vCPUs (AMD EPYC), summing to 3.5 min.", "r²SCAN single point, 4 runs: from 45 s (4 atoms, 3,600 k-points) to 95 s (4 atoms, 3,960 k-points) on 4 vCPUs (Intel Xeon), summing to 4.7 min.", "Together these used 2.6 vCPU-hours.", "These runs were for 4 cuts of its faces together."]}}